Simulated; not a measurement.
{"formula": "ScPd2Si", "space_group": "Cmcm", "property": "relaxed structure and formation energy", "method": {"name": "r²SCAN", "program": "dft", "known_error": "On alloys and other crystals with few anions or none in our tests, it missed measured formation enthalpies by 0.05 eV per atom and volumes by 1.5% on average. Its competing phases and elements may have used any of our builds. Put on one zero, their energies agreed within 0.13 meV per atom in nine of ten, but about one magnetic run in fifty ended in another state."}, "notes": ["A learned potential took the relaxation's first steps, and DFT finished it. No distortion of lower symmetry was looked for, except any that an order of spins or orbitals brings, so the crystal may be unstable against one.", "The hull is built from a list of measured and predicted phases of these elements, in the same method. Most of those were relaxed by a learned potential and then loosely by DFT, which in a few left the potential's cell as it was.", "In our tests the cohesive energies of 22 transition metals missed by 0.4 eV per atom on average, and a compound carries its elements' errors in proportion.", "The states at the Fermi level are averaged over about 0.1 eV.", "The formation energy is relative to hcp Sc (ferromagnetic in r²SCAN, unlike the real metal; the moments lower that metal by about 40 meV per Sc atom), fcc Pd (ferromagnetic in r²SCAN, unlike the real metal; the moments lower that metal by about 10 meV per Pd atom) and diamond Si."], "structure": {"cell": {"a": 3.653, "b": 9.874, "c": 7.049}, "sites": [["Sc", "4c", 0, 0.0483, 0.25], ["Pd", "8f", 0, 0.3592, 0.0522], ["Si", "4c", 0, 0.7664, 0.25]], "relaxed_in": "r²SCAN", "before_relaxation": {"source": "a calculated one from the Open Quantum Materials Database", "space_group": "Cmcm", "cell": {"a": 3.668, "b": 9.889, "c": 7.086}, "sites": [["Sc", "4c", 0, 0.0494, 0.25], ["Pd", "8f", 0, 0.36, 0.0518], ["Si", "4c", 0, 0.767, 0.25]]}}, "values": {"formation_energy_eV_per_atom": -0.942, "energy_above_hull_meV_per_atom": 12, "cohesive_energy_eV_per_atom": 5.17, "band_gap_eV": 0.0, "states_at_fermi_level_per_eV_per_atom": 0.39, "unenhanced_sommerfeld_coefficient_mJ_per_K2_per_mol_of_atoms": 0.91, "density_g_per_cm3": 7.47, "volume_Å3_per_atom": 15.89, "magnetic_order": "none", "dimensions_of_bonding": 3, "is_polar": false, "nearest_neighbours_Å": {"Pd–Si": 2.46, "Sc–Si": 2.78}, "neighbours": {"Sc": "3 Si (1 at 2.78 and 2 at 2.82 Å), 10 Pd (4 at 2.95, 4 at 2.96 and 2 at 3.37 Å) and 4 Sc at 3.65 Å", "Pd": "3 Si (1 at 2.46 and 2 at 2.47 Å), 4 Pd (1 at 2.79, 1 at 2.88 and 2 at 2.92 Å) and 5 Sc (2 at 2.95, 2 at 2.96 and 1 at 3.37 Å)", "Si": "6 Pd (2 at 2.46 and 4 at 2.47 Å) and 3 Sc (1 at 2.78 and 2 at 2.82 Å)"}, "shortest_distances_of_other_pairs_Å": {"Si–Si": 3.65}, "lowest_mixture_of_other_formulas": [{"formula": "Sc2Pd3Si2", "space_group": "Pbam", "share_of_atoms": 0.75, "formation_energy_eV_per_atom": -0.981, "structure_is_by_analogy": true}, {"formula": "ScPd5Si", "space_group": "P4/mmm", "share_of_atoms": 0.25, "formation_energy_eV_per_atom": -0.844, "structure_is_from": "Alexandria"}], "energy_above_that_mixture_meV_per_atom": 5}, "notes_on_the_results": {"notes": ["The crystal lies 12 meV per atom above another structure of this formula, one built by analogy with a form of LuPd₂Si, in space group Pnma. That structure has a formation energy of −0.954 eV per atom and 16.0 Å³ per atom, and is listed with 16 atoms in its primitive cell. On its own mesh of k-points, that structure's gap is zero in r²SCAN.", "The relaxed crystal is itself among the listed phases, one built by analogy with a form of ScPt₂Si.", "No lower state came from starting with parallel or opposed spins."]}, "run_times": {"relaxation_and_ground_state": ["The learned potential PET-MAD, first guess at the structure, which DFT may not use (8 atoms): 10 s on 4 vCPUs (Intel Xeon).", "r²SCAN single point, 8 runs (8 atoms): from 10 s (240 k-points, light settings) to 36 s (240 k-points, spin-polarised, light settings) on 4 vCPUs (Intel Xeon), summing to 2.8 min.", "r²SCAN single point, 4 runs (16 atoms, spin-polarised, light settings): from 11 s (120 k-points) to 21 s (150 k-points) on 16 vCPUs (Intel Xeon), summing to 67 s.", "r²SCAN relaxation, 2 runs (8 atoms): 18 s (288 k-points, 6 steps) and 18 s (750 k-points, 5 steps) on 16 vCPUs (Intel Xeon).", "r²SCAN single point with band energies (8 atoms, 384 k-points, bands at 295 k-points): 12 s on 16 vCPUs (Intel Xeon).", "Together these used 43 vCPU-minutes."]}}